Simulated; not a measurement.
{"formula": "KCoF3", "space_group": "Pm-3m", "property": "the elastic constants, and the bulk, shear and Young's moduli, in HSE06+D3", "method": {"name": "small strains in HSE06, starting from the crystal as relaxed in HSE06+D3", "program": "dft", "run_in": "HSE06+D3", "as_run": ["There are no reliable elastic constants in HSE06+D3. A cell loses over half of its gap, as it does where the electrons end in another state."], "in_general": "The crystal is relaxed in HSE06, with D3 dispersion if its ground state is in HSE06+D3 or has layers, chains or molecules, and strained slightly along each independent direction, in its magnetic order. Each cell's atoms are relaxed on a coarse k-mesh, and r²SCAN's change of stress on a fine one corrects for that, except in magnetic, correlated or nearly gapless insulators. The moduli are Hill's means at 0 K. The DFT code relaxes the crystal and each strained cell's atoms, and gives the stresses. Our own scripts combine them and fit the constants."}, "caution": "Some of these results are doubtful; see the notes after them.", "structure": {"cell": {"a": 4.05}, "sites": [["K", "1a", 0, 0, 0], ["Co", "1b", 0.5, 0.5, 0.5], ["F", "3c", 0, 0.5, 0.5]], "relaxed_in": "HSE06+D3", "starting_structure": "a measured one from the Crystallography Open Database"}, "values": {"bulk_modulus_in_HSE06+D3_in_GPa": null, "shear_modulus_in_HSE06+D3_in_GPa": null, "Young's_modulus_in_HSE06+D3_in_GPa": null}, "notes_on_the_results": {"notes": ["There are no reliable elastic constants in HSE06+D3. A cell loses over half of its gap, as it does where the electrons end in another state.", "A linear fit to the stresses all the same gives, in GPa, C₁₁ = 159, C₁₂ = 42.9, C₄₄ = 36.9 (atoms relaxed under strains of about 1%, averaged over magnetic domains). Hill's mean of those gives a bulk modulus of 81.7 GPa and a shear modulus of 44.3 GPa. These numbers may be far off, and don't count as results."]}, "run_times": {"this_calculation": ["HSE06+D3 relaxation in a fixed cell for the elastic constants, 5 runs (10 atoms, 108 k-points, spin-polarised, 1 step): 97 s to 5.7 min each on 16 vCPUs (AMD EPYC), summing to 14 min."]}}